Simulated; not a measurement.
{"formula": "BaMo2TeO9", "space_group": "P2_1", "property": "surface energy and band edges", "of": {"face": "(0 0 1)", "termination": "Ba, with O at 0.13 Å beneath it as cut"}, "method": {"name": "r²SCAN on a slab, with HSE06 for the band edges that are marked so", "program": "dft", "known_error": "In our tests on ten faces, ionisation energies were on average 0.4 eV off in HSE06 and 0.8 in r²SCAN, and up to 1.1 and 1.7 too low (MgO), and seven faces' affinities 0.3 and 0.4 eV off on average, and up to 0.9 and 1.2; the surface energy is untested."}, "notes": ["The cut breaks 24.0 Ba–O (2.73 to 3.23 Å) bonds per nm², for the two new faces together.", "The slab is bare and stoichiometric. A learned potential (PET-OMat) chose its cut and starting positions, from which r²SCAN relaxed it, with its middle held. A reconstruction may have been missed.", "The values leave out spin–orbit coupling.", "The remaining notes are on the crystal's structure and ground state.", "In a wide-gap oxide of Ti, V, Nb, Ta, Mo or W, the gap in r²SCAN is typically 0 to 15% below the measured edge of absorption, by our tests."], "structure": {"cell": {"a": 5.566, "b": 7.488, "c": 8.852, "beta": 90.74}, "sites": [["Ba", "2a", 0.2221, 0, 0.4333], ["Mo", "2a", 0.2759, 0.5273, 0.2719], ["Mo", "2a", 0.2893, 0.7065, 0.8254], ["Te", "2a", 0.1168, 0.2682, 0.9227], ["O", "2a", 0.0029, 0.1492, 0.6947], ["O", "2a", 0.0393, 0.4864, 0.8312], ["O", "2a", 0.0484, 0.3492, 0.1289], ["O", "2a", 0.2103, 0.6868, 0.0578], ["O", "2a", 0.211, 0.7237, 0.6343], ["O", "2a", 0.2737, 0.3727, 0.4183], ["O", "2a", 0.4716, 0.9081, 0.8566], ["O", "2a", 0.4844, 0.0495, 0.171], ["O", "2a", 0.4823, 0.6845, 0.3363]], "relaxed_in": "r²SCAN", "starting_structure": "a measured one from the Crystallography Open Database", "slab": {"atoms": 78, "thickness_A": 26.6, "surface_cell": {"a": 5.57, "b": 7.49, "gamma": 90.0}}}, "values": {"surface_energy_J_per_m2": 0.49, "ionisation_energy_eV": 5.84, "electron_affinity_eV": 2.7, "ionisation_energy_hse06_eV": 6.48, "electron_affinity_hse06_eV": 2.38, "gap_at_face_eV": 3.14, "tensile_surface_stress_averaged_over_directions_N_per_m": 0.4, "outer_atoms_move_out_from_slab_middle_A": {"Ba": -0.41}}, "ground_state": {"method": "r²SCAN", "program": "dft", "energy_above_hull_meV_per_atom": 4, "magnetic_order": "none"}, "notes_on_the_results": {"notes": ["Another cut of this face gives 0.44 J/m²."]}, "run_times": {"this_property": ["The learned potential PET-OMat, first guess at the structure, which DFT may not use (26 atoms): 10 s on 4 vCPUs (Intel Xeon).", "The learned potential PET-OMat, screening and relaxations of candidate slabs, 5 runs: from 2.6 min (at most 128 atoms, 1 face) to 18 min (at most 128 atoms, 14 faces) on 16 vCPUs, summing to 38 min.", "r²SCAN relaxation in a fixed cell, 9 runs (cell with vacuum): from 39 s (52 atoms, 6 k-points, 10 steps) to 2.0 min (130 atoms, 6 k-points, 10 steps) on 16 vCPUs (AMD EPYC), summing to 8.8 min.", "r²SCAN single point, 12 runs: from 21 s (52 atoms, 12 k-points, cell with vacuum) to 5.1 min (78 atoms, 70 k-points, cell with vacuum) on 16 vCPUs (AMD EPYC), summing to 12 min.", "r²SCAN single point, 7 runs: from 25 s (26 atoms, 36 k-points) to 50 s (52 atoms, 4 k-points, cell with vacuum) on 4 vCPUs (AMD EPYC), summing to 3.8 min.", "r²SCAN single point with band energies, 4 runs (cell with vacuum): from 78 s (78 atoms, 9 k-points, bands at 16 k-points) to 3.6 min (130 atoms, 6 k-points, bands at 14 k-points) on 16 vCPUs (AMD EPYC), summing to 8.1 min.", "r²SCAN single point with band energies, 2 runs (26 atoms, bands at 1 k-point): 17 s (16 k-points) and 19 s (24 k-points) on 4 vCPUs (AMD EPYC).", "HSE06 single point with band energies (26 atoms, 16 k-points, bands at 4 k-points): 42 s on 16 vCPUs (AMD EPYC).", "HSE06 single point, 3 runs (52 atoms, cell with vacuum): from 65 s (4 k-points) to 93 s (6 k-points) on 16 vCPUs (AMD EPYC), summing to 4.0 min.", "Together these used 19 vCPU-hours.", "These runs were for 6 cuts of its faces together."]}}